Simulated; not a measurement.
{"material": "amorphous GeMgO₃ on 4H-SiC", "family": "amorphous insulators on GaN and silicon carbide", "design": {"channel": "4H-SiC", "host": "Ge", "guest": "Mg", "share": 0.5, "nitrogen": 0}, "what": "one cell of amorphous GeMgO₃", "formula": "Mg24Ge24O72", "method": "Quenched from the melt with the learned potential PET-MAD, which also gave the vibrations, and relaxed with its cell in r²SCAN (our DFT code). The gap with vibrations is from one snapshot, so its difference from the gap at rest is noisy. A gap is at Γ. It passes over one filled level for every 20 anions, and up to as many empty ones that are spread over fewer than ten atoms. The optical permittivity is from r²SCAN in VASP.", "check_against_measurements": {"summary": "Barriers for holes were compared with 18 photoemission values from three groups, mostly of simple oxides on GaN. A change of insulator within one group's values was 0.63 eV off, against 1.03 eV for predicting no change, but among the metal oxides alone it was hardly better than predicting no change. Barriers for electrons failed the same check (1.6 eV off, no better than no change), and oxynitrides, the interface's own dipole and the other properties are unchecked.", "properties": {"barrier for holes": {"bar": "missed, with an error in a change of 0.63 eV, where 0.5 was allowed and predicting no change gives 1.03", "least_change_taken_as_resolved": "0.65 eV"}}, "failed": {"barrier for electrons": "an error in a change of 1.63 eV, against a bar of 0.50 and 1.60 for predicting no change"}}, "known_limit": "Against 12 measured cases on GaN and SiC, ten of this method's conduction edges were within about 0.8 eV, as often high as low. MgO's was about 3 eV too low, and that of an oxide of Al and Ti 1.5 eV too high. So a change in the barrier for electrons between insulators was no better than predicting none.", "caveats": ["By our own rule, a cell is partly crystallised if its cations' strongest Bragg peak is over half a perfect crystal's. Glassy ones have 0.15 to 0.4 of it, and some lie between.", "The hybrid's gaps of these glasses can miss those of real films by about 2 eV either way. Silica's is 9.9 eV against a measured 8.9 (Afanas'ev and Stesmans, 2000), and MgO's barriers on GaN are 2.3 eV for holes and 0.1 for electrons, against a measured 1.2 and 2.8 (Supardan and colleagues, 2019)."], "quench_ps": 15.0, "partly_crystallised": false, "density_g_cm3": 3.766, "optical_permittivity_zz": 2.872, "gap_ev": {"r2scan": 3.249, "hse06": 4.394, "dielectric_dependent_pbe0": 6.152, "dielectric_dependent_pbe0_with_vibrations": 5.77}, "cations": {"Ge": {"anions_around": 4.292, "median_bond_angstrom": 1.765}, "Mg": {"anions_around": 4.833, "median_bond_angstrom": 2.033}}, "largest_force_left_ev_angstrom": 0.033, "structure_from_learned_potential": {"lattice_angstrom": [[11.559, 0.0, 0.0], [0.0, 11.559, 0.0], [0.0, 0.0, 11.559]], "sites_fractional": [["O", 0.5409, 0.5458, 0.5795], ["O", 0.3379, 0.5499, 0.4165], ["O", 0.5094, 0.2944, 0.1631], ["O", 0.7909, 0.077, 0.9231], ["Ge", 0.3147, 0.5884, 0.2689], ["O", 0.4184, 0.9898, 0.7112], ["Ge", 0.2387, 0.2456, 0.9239], ["O", 0.16, 0.6959, 0.4826], ["Ge", 0.4966, 0.4471, 0.1719], ["O", 0.0377, 0.4528, 0.8141], ["O", 0.4791, 0.5892, 0.2415], ["O", 0.8777, 0.3066, 0.777], ["Mg", 0.8463, 0.92, 0.9656], ["O", 0.1269, 0.9349, 0.4127], ["Ge", 0.6489, 0.0777, 0.883], ["O", 0.2184, 0.1804, 0.3856], ["Ge", 0.5886, 0.2827, 0.448], ["Ge", 0.2259, 0.0418, 0.4476], ["Ge", 0.2665, 0.0196, 0.734], ["Ge", 0.7486, 0.9662, 0.5489], ["Mg", 0.5197, 0.1189, 0.6429], ["O", 0.2291, 0.0801, 0.5985], ["Mg", 0.9445, 0.1427, 0.9437], ["Mg", 0.76, 0.4521, 0.3173], ["O", 0.208, 0.8929, 0.7829], ["Ge", 0.4722, 0.0503, 0.3253], ["Mg", 0.8549, 0.1678, 0.4085], ["O", 0.7295, 0.735, 0.2518], ["Ge", 0.0281, 0.2933, 0.7685], ["O", 0.951, 0.1083, 0.2651], ["O", 0.5751, 0.9474, 0.2963], ["Mg", 0.5694, 0.9629, 0.121], ["O", 0.1461, 0.3233, 0.6782], ["O", 0.758, 0.6264, 0.7233], ["O", 0.6644, 0.4655, 0.1613], ["O", 0.6001, 0.9984, 0.548], ["Mg", 0.9901, 0.3958, 0.9907], ["Ge", 0.1862, 0.4794, 0.769], ["O", 0.6177, 0.1698, 0.7691], ["O", 0.891, 0.7576, 0.0538], ["O", 0.844, 0.3067, 0.3051], ["O", 0.1218, 0.4393, 0.4365], ["Mg", 0.6518, 0.6763, 0.575], ["Mg", 0.9679, 0.9493, 0.3214], ["O", 0.6175, 0.9341, 0.84], ["O", 0.4638, 0.4442, 0.7759], ["O", 0.8949, 0.5575, 0.2591], ["O", 0.2213, 0.5988, 0.8548], ["O", 0.4938, 0.1849, 0.3829], ["O", 0.9877, 0.1798, 0.5265], ["O", 0.287, 0.215, 0.069], ["Ge", 0.9429, 0.2459, 0.2057], ["Mg", 0.4918, 0.8653, 0.5137], ["O", 0.5888, 0.4105, 0.3679], ["O", 0.5294, 0.7851, 0.6571], ["O", 0.7161, 0.224, 0.499], ["O", 0.4516, 0.2635, 0.9334], ["O", 0.0808, 0.5129, 0.0632], ["O", 0.3719, 0.9826, 0.4234], ["Mg", 0.127, 0.2833, 0.5071], ["Mg", 0.1426, 0.7689, 0.3248], ["Ge", 0.8447, 0.6714, 0.3472], ["Mg", 0.2575, 0.7581, 0.8856], ["O", 0.5043, 0.2929, 0.581], ["Mg", 0.0528, 0.492, 0.2389], ["O", 0.1671, 0.6113, 0.2569], ["Ge", 0.2018, 0.5526, 0.4968], ["O", 0.2637, 0.3911, 0.887], ["O", 0.3291, 0.4418, 0.1962], ["O", 0.7692, 0.8188, 0.592], ["O", 0.0838, 0.2566, 0.9227], ["O", 0.8579, 0.5147, 0.9653], ["O", 0.0644, 0.8616, 0.2002], ["O", 0.5582, 0.0913, 0.0114], ["Mg", 0.5104, 0.565, 0.4214], ["O", 0.4237, 0.0726, 0.1805], ["Ge", 0.0936, 0.8869, 0.057], ["Ge", 0.4993, 0.8653, 0.7757], ["Ge", 0.3353, 0.8042, 0.1317], ["Mg", 0.0404, 0.8513, 0.7882], ["O", 0.2523, 0.9084, 0.0597], ["O", 0.6615, 0.4196, 0.9171], ["O", 0.6961, 0.3917, 0.6825], ["Ge", 0.8458, 0.7467, 0.7119], ["Mg", 0.8055, 0.4701, 0.7849], ["O", 0.2486, 0.524, 0.6382], ["Ge", 0.753, 0.7581, 0.1034], ["O", 0.9898, 0.7144, 0.6796], ["Ge", 0.9683, 0.0737, 0.6335], ["O", 0.0186, 0.1317, 0.7651], ["O", 0.9032, 0.2643, 0.0612], ["O", 0.3187, 0.6744, 0.054], ["Ge", 0.5545, 0.4233, 0.6561], ["Mg", 0.2331, 0.278, 0.2359], ["O", 0.6639, 0.6553, 0.0233], ["Ge", 0.4479, 0.1888, 0.0723], ["O", 0.0935, 0.7756, 0.95], ["O", 0.547, 0.7307, 0.4366], ["Mg", 0.4899, 0.6813, 0.0], ["O", 0.9479, 0.7748, 0.3859], ["O", 0.7568, 0.5935, 0.4411], ["Mg", 0.7536, 0.2335, 0.6778], ["O", 0.3217, 0.763, 0.2776], ["Mg", 0.9942, 0.6401, 0.9968], ["O", 0.831, 0.9962, 0.428], ["O", 0.813, 0.0658, 0.6519], ["O", 0.4693, 0.4991, 0.0194], ["Ge", 0.7207, 0.509, 0.027], ["O", 0.4877, 0.814, 0.1198], ["Mg", 0.5584, 0.772, 0.2812], ["Ge", 0.5093, 0.3987, 0.9091], ["O", 0.0181, 0.9352, 0.6321], ["O", 0.8703, 0.8438, 0.8225], ["O", 0.2795, 0.1311, 0.8359], ["Mg", 0.0375, 0.7956, 0.5382], ["O", 0.7122, 0.8972, 0.0706], ["O", 0.4276, 0.7859, 0.8798], ["O", 0.0061, 0.9907, 0.9921], ["O", 0.075, 0.3226, 0.217], ["Mg", 0.2407, 0.526, 0.0116]]}, "structure_after_r2scan": {"lattice_angstrom": [[11.444, 0.221, -0.114], [0.221, 11.434, 0.021], [-0.114, 0.021, 11.725]], "sites_fractional": [["O", 0.5611, 0.541, 0.5773], ["O", 0.3449, 0.5538, 0.4282], ["O", 0.5255, 0.2883, 0.1533], ["O", 0.7738, 0.079, 0.9292], ["Ge", 0.3187, 0.5825, 0.2799], ["O", 0.4135, 0.9861, 0.7007], ["Ge", 0.2526, 0.2513, 0.9205], ["O", 0.1542, 0.6894, 0.4797], ["Ge", 0.5048, 0.4384, 0.1901], ["O", 0.0165, 0.4499, 0.8064], ["O", 0.4785, 0.59, 0.2454], ["O", 0.8863, 0.2714, 0.7986], ["Mg", 0.8421, 0.9199, 0.9635], ["O", 0.1314, 0.9339, 0.4023], ["Ge", 0.6324, 0.0746, 0.8821], ["O", 0.2204, 0.1792, 0.3822], ["Ge", 0.5862, 0.2876, 0.4513], ["Ge", 0.2288, 0.0384, 0.4391], ["Ge", 0.2596, 0.0277, 0.727], ["Ge", 0.7527, 0.9695, 0.5479], ["Mg", 0.5105, 0.1202, 0.6383], ["O", 0.2291, 0.0853, 0.5873], ["Mg", 0.9193, 0.1559, 0.948], ["Mg", 0.7627, 0.4551, 0.3163], ["O", 0.2096, 0.8986, 0.7768], ["Ge", 0.4785, 0.0519, 0.3287], ["Mg", 0.8567, 0.1733, 0.4087], ["O", 0.7321, 0.7333, 0.24], ["Ge", 0.0368, 0.2754, 0.7727], ["O", 0.9539, 0.1093, 0.2671], ["O", 0.5851, 0.949, 0.2946], ["Mg", 0.5685, 0.9602, 0.1222], ["O", 0.1447, 0.3268, 0.6832], ["O", 0.7659, 0.6289, 0.7248], ["O", 0.6666, 0.4652, 0.1664], ["O", 0.6022, 0.0019, 0.5473], ["Mg", 0.9933, 0.3938, 0.9908], ["Ge", 0.166, 0.4847, 0.7686], ["O", 0.6061, 0.1676, 0.7666], ["O", 0.8897, 0.7439, 0.0316], ["O", 0.8461, 0.3092, 0.3062], ["O", 0.1404, 0.4287, 0.4464], ["Mg", 0.6615, 0.6769, 0.5742], ["Mg", 0.9659, 0.9487, 0.3201], ["O", 0.6124, 0.9298, 0.8375], ["O", 0.469, 0.455, 0.7803], ["O", 0.8959, 0.5559, 0.2541], ["O", 0.1791, 0.6097, 0.8585], ["O", 0.4909, 0.1854, 0.3952], ["O", 0.9896, 0.1833, 0.5249], ["O", 0.2841, 0.2187, 0.0699], ["Ge", 0.9461, 0.2484, 0.2085], ["Mg", 0.4941, 0.8672, 0.5169], ["O", 0.5799, 0.41, 0.358], ["O", 0.5352, 0.7814, 0.656], ["O", 0.7201, 0.235, 0.5018], ["O", 0.4331, 0.2669, 0.9342], ["O", 0.0848, 0.5149, 0.0544], ["O", 0.3786, 0.9799, 0.4206], ["Mg", 0.1372, 0.2744, 0.5148], ["Mg", 0.1393, 0.7656, 0.3239], ["Ge", 0.845, 0.6709, 0.34], ["Mg", 0.2545, 0.7615, 0.8814], ["O", 0.5092, 0.3027, 0.585], ["Mg", 0.0525, 0.4979, 0.2188], ["O", 0.1704, 0.6039, 0.257], ["Ge", 0.2071, 0.5478, 0.5039], ["O", 0.2565, 0.4021, 0.8819], ["O", 0.3423, 0.4291, 0.2202], ["O", 0.7772, 0.8192, 0.5885], ["O", 0.0922, 0.2528, 0.9203], ["O", 0.8498, 0.4992, 0.9617], ["O", 0.0507, 0.8542, 0.1964], ["O", 0.5399, 0.0826, 0.0063], ["Mg", 0.5162, 0.5707, 0.4251], ["O", 0.4234, 0.0789, 0.1886], ["Ge", 0.0877, 0.9015, 0.0625], ["Ge", 0.4958, 0.8609, 0.7716], ["Ge", 0.3277, 0.8077, 0.1363], ["Mg", 0.043, 0.8622, 0.7813], ["O", 0.2437, 0.9272, 0.082], ["O", 0.6477, 0.3935, 0.938], ["O", 0.7071, 0.3895, 0.7053], ["Ge", 0.8485, 0.7514, 0.7161], ["Mg", 0.8303, 0.4722, 0.7867], ["O", 0.2422, 0.5341, 0.6504], ["Ge", 0.7554, 0.7461, 0.0909], ["O", 0.9944, 0.7118, 0.6885], ["Ge", 0.9764, 0.0707, 0.6234], ["O", 0.0514, 0.1145, 0.7489], ["O", 0.9015, 0.2728, 0.0668], ["O", 0.309, 0.6884, 0.0437], ["Ge", 0.565, 0.4261, 0.6675], ["Mg", 0.2361, 0.2795, 0.2432], ["O", 0.659, 0.6444, 0.0202], ["Ge", 0.4434, 0.1886, 0.0759], ["O", 0.0954, 0.8009, 0.9477], ["O", 0.5536, 0.7347, 0.4359], ["Mg", 0.4849, 0.6823, 0.004], ["O", 0.9448, 0.7738, 0.3834], ["O", 0.7604, 0.5933, 0.4342], ["Mg", 0.7528, 0.2259, 0.6918], ["O", 0.3162, 0.7592, 0.2776], ["Mg", 0.0189, 0.6481, 0.968], ["O", 0.8327, 0.0014, 0.4291], ["O", 0.8208, 0.0658, 0.651], ["O", 0.452, 0.4991, 0.0273], ["Ge", 0.7169, 0.493, 0.0278], ["O", 0.4815, 0.815, 0.1239], ["Mg", 0.5623, 0.7721, 0.2806], ["Ge", 0.4962, 0.402, 0.9167], ["O", 0.0213, 0.9276, 0.6177], ["O", 0.8721, 0.8602, 0.8143], ["O", 0.2896, 0.1385, 0.8253], ["Mg", 0.0263, 0.7802, 0.5386], ["O", 0.7078, 0.8882, 0.0629], ["O", 0.4257, 0.78, 0.8728], ["O", 0.99, 0.0059, 0.0044], ["O", 0.0761, 0.3266, 0.2142], ["Mg", 0.2454, 0.5319, 0.0069]]}, "run_times": ["r²SCAN and HSE06 on the channel's crystal in our DFT code (8 atoms): 8 s on 16 vCPUs (Intel Xeon).", "melt, quench and vibrations of the glass with PET-MAD, 6 runs (120 atoms): 2,277 to 2,876 s each on 4 vCPUs (AMD EPYC).", "r²SCAN relaxation of the glass in our DFT code, 6 runs (120 atoms): 166 to 656 s each on 16 vCPUs (AMD EPYC, Intel Xeon).", "levels of the glass in our DFT code, once with HSE06 and twice with dielectric-dependent PBE0, 6 runs (120 atoms): 335 to 704 s each on 16 vCPUs (AMD EPYC).", "melt and quench of the insulator on the channel with PET-MAD, 10 runs (290 atoms): 1,160 to 1,553 s each on 16 vCPUs (AMD EPYC).", "r²SCAN relaxation of the stack in our DFT code, 10 runs (386 atoms): 234 to 552 s each on 16 vCPUs (Intel Xeon)."]}